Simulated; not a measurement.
{"formula": "La5O4(TeO3)2Br3", "space_group": "C2/m", "property": "refractive index and optical absorption", "method": {"name": "r²SCAN by independent particles, moved to HSE06's gap, without excitons, local fields, phonons or spin–orbit coupling", "program": "dft", "known_error": "In our tests on 54 crystals with direct gaps over 1.2 eV, it missed the refractive index measured below the gap by 3% on average, while Abbe numbers were about a quarter too high, and absorption near the edge was often only half the measured."}, "notes": ["If p, d or f levels of Te form a band edge, spin–orbit coupling mixes them, which can shrink the spread between polarisations. r²SCAN misplaces the f levels of La, so the transitions from or to them are unreliable.", "Coordinates of k are in the reciprocal axes of the conventional cell.", "The remaining notes are on the crystal's structure and ground state.", "The gap in r²SCAN is typically 20 to 30% too narrow, by our tests."], "caution": "Some of these results are doubtful; see the notes after them.", "values": {"refractive_index_at_long_wavelengths": 2.0, "electronic_permittivity": 4.01, "refractive_index_at_589_nm": 2.05, "refractive_index_at_589_nm_by_polarisation": {"at 22° from c": 2.0, "along b": 2.06, "at 18° from a": 2.09}, "birefringence_at_long_wavelengths": 0.081, "birefringence_at_589_nm": 0.09, "abbe_number": 28, "onset_of_direct_absorption_at_1_per_μm_eV": 4.74, "onset_above_band_gap_eV": 0.02, "onset_of_direct_absorption_at_10_per_μm_eV": 4.77, "direct_absorption_at_589_nm_per_μm": 0, "efficiency_of_an_ideal_solar_cell_0.5_μm_thick_by_direct_absorption_percent": 0.0}, "structure": {"cell": {"a": 13.117, "b": 5.753, "c": 10.514, "beta": 93.84}, "sites": [["La", "2a", 0, 0, 0], ["La", "4i", 0.2962, 0, 0.104], ["La", "4i", 0.3857, 0, 0.7699], ["Te", "4i", 0.0726, 0, 0.6834], ["Br", "2d", 0, 0.5, 0.5], ["Br", "4i", 0.1812, 0, 0.3673], ["O", "4i", 0.2082, 0, 0.7437], ["O", "8j", 0.0391, 0.2394, 0.798], ["O", "8j", 0.1488, 0.2533, 0.0573]], "relaxed_in": "r²SCAN", "starting_structure": "a guess, made by putting other elements into another crystal's structure, and relaxing or resizing it with learned potentials"}, "ground_state": {"method": "r²SCAN", "program": "dft", "energy_above_hull_meV_per_atom": 0, "magnetic_order": "none"}, "notes_on_the_results": {"notes": ["Every transition is moved up by 0.72 eV, which makes the least direct gap 4.74 eV, as in HSE06. That is also its band gap, to within 0.02 eV.", "The transition across r²SCAN's least direct gap, at the zone-boundary point k = (0.5, 0.5, −0.5), is allowed: its Kane energy 2|p|²/m is 1.39 eV, as a mean over polarisations.", "Some polarisation reaches 1 per μm at 4.74 eV, and at 5.00 eV all of them do, a spread of 0.26 eV. The first polarisation lies along b and the last at 42° from a, 90° apart.", "Up to 12 eV, the mean ε₂, smoothed by 0.1 eV, has peaks of 3.5 at 5.8 eV and 6.2 at 9.9 eV.", "Spin–orbit coupling, which is left out, narrows the least direct gap by 0.07 eV, and may move the onsets by as much.", "The onsets share the error of HSE06's gap. In our tests on crystals other than halides to which it gave 4 to 6 eV, HSE06 missed 14 measured band gaps by 0.4 eV on average, nearly always too narrow, and 28 edges of absorption by as much, either way."]}, "run_times": {"this_property": ["HSE06 single point with band energies (20 atoms, 24 k-points, bands at 7 k-points): 18 s on 16 vCPUs (AMD EPYC).", "r²SCAN single point with independent-particle optics (20 atoms, 48 k-points, 24-point k-mesh for the optics, 221 bands, k·p interpolation between the k-points): 3.7 min on 4 vCPUs (Intel Xeon).", "r²SCAN single point with independent-particle optics (20 atoms, 48 k-points, 1 k-point for the optics, 101 empty bands): 69 s on 4 vCPUs (Intel Xeon).", "Together these used 24 vCPU-minutes."]}}